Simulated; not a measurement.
{"formula": "Mn2CuZn9", "space_group": "P-1", "property": "electric field gradients and quadrupole couplings", "method": {"name": "r²SCAN", "program": "dft", "known_error": "In our tests on 74 crystals, none a known magnet or with a U, 83 quadrupole couplings lay typically 10% from the measured ones, but small ones can be far off, and in four salts with nearly degenerate d orbitals Fe's Mössbauer splittings were mostly 1.6 to 3 times too large."}, "notes": ["The gradients are for atoms at rest. Vzz is the tensor's principal value of largest size. A coupling is the size of eQVzz/h, for the isotope's tabulated quadrupole moment Q (Stone, IAEA, INDC(NDS)-0833, 2021). A site's number counts its element's sites in the structure's order.", "The gradients are those of the magnetic state, whose order, uneven filling of the orbitals or slight distortion can give a site a gradient or an asymmetry that the structure's symmetry forbids. Where it makes a site's atoms differ, the largest is given. An NQR line leaves out the hyperfine field of that order, which would split it.", "The remaining notes are on the crystal's structure and ground state.", "A non-collinear magnetic order, of which none was calculated, may be lower.", "r²SCAN can give a metal moments that are too large, or that the real one lacks, and can choose the wrong order."], "caution": "Some of these results are doubtful; see the notes after them.", "structure": {"cell": {"a": 4.647, "b": 5.975, "c": 6.058, "alpha": 84.24, "beta": 83.1, "gamma": 83.53}, "sites": [["Mn", "2i", 0.2559, 0.9145, 0.5824], ["Cu", "1a", 0, 0, 0], ["Zn", "1h", 0.5, 0.5, 0.5], ["Zn", "2i", 0.0117, 0.3229, 0.6693], ["Zn", "2i", 0.2416, 0.2496, 0.2469], ["Zn", "2i", 0.2521, 0.5892, 0.9155], ["Zn", "2i", 0.4903, 0.8374, 0.1649]], "relaxed_in": "r²SCAN", "starting_structure": "a calculated one from the Alexandria database"}, "values": {"sites": {"Mn": {"Vzz_1e21_V_per_m2": -2.05, "asymmetry": 0.35, "isotope": "55Mn", "quadrupole_coupling_size_MHz": 16.3, "highest_NQR_line_MHz": 4.79}, "Cu": {"Vzz_1e21_V_per_m2": -2.28, "asymmetry": 0.29, "Vzz_axis": "towards a neighbouring Mn", "isotope": "63Cu", "quadrupole_coupling_size_MHz": 12.1, "highest_NQR_line_MHz": 6.14}, "Zn1": {"Vzz_1e21_V_per_m2": -3.79, "asymmetry": 0.11, "isotope": "67Zn", "quadrupole_coupling_size_MHz": 11.2, "highest_NQR_line_MHz": 3.35}, "Zn2": {"Vzz_1e21_V_per_m2": -1.74, "asymmetry": 0.68, "isotope": "67Zn", "quadrupole_coupling_size_MHz": 5.12, "highest_NQR_line_MHz": 1.43}, "Zn3": {"Vzz_1e21_V_per_m2": 2.62, "asymmetry": 0.29, "isotope": "67Zn", "quadrupole_coupling_size_MHz": 7.72, "highest_NQR_line_MHz": 2.28}, "Zn4": {"Vzz_1e21_V_per_m2": -1.41, "asymmetry": 0.52, "isotope": "67Zn", "quadrupole_coupling_size_MHz": 4.16, "highest_NQR_line_MHz": 1.19}, "Zn5": {"Vzz_1e21_V_per_m2": 1.77, "asymmetry": 0.72, "isotope": "67Zn", "quadrupole_coupling_size_MHz": 5.23, "highest_NQR_line_MHz": 1.45}}}, "ground_state": {"method": "r²SCAN", "program": "dft", "energy_above_hull_meV_per_atom": 58, "magnetic_order": "antiferromagnetic"}, "notes_on_the_results": {"notes": ["By Löwdin's projections, Cu's d orbitals hold 9.81 electrons, and dxy + dx²−y² − (dxz + dyz)/2 − dz² is +0.01, with z along the axis of Vzz. These counts move charge from anions to cations, so they compare only between sites with like neighbours, and to about 0.03 electron. A positive imbalance makes Vzz more positive, but uneven p orbitals, which aren't counted, often outweigh it.", "At Mn, Zn1, Zn2, Zn3, Zn4 and Zn5, a coarser mesh of k-points may change the gradient by up to a quarter, or by 0.04 × 10²¹ V/m² where it is small."]}, "run_times": {"this_property": ["r²SCAN single point with electric field gradients, 2 runs (24 atoms, spin-polarised): 2.0 min (288 k-points) and 8.9 min (640 k-points) on 16 vCPUs (AMD EPYC).", "r²SCAN single point (24 atoms, 288 k-points, spin-polarised): 2.4 min on 16 vCPUs (AMD EPYC).", "Together these used 3.5 vCPU-hours."]}}